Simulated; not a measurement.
{"material": "amorphous Sr₀.₇La₀.₃O₀.₇N₀.₃ on monolayer WS₂", "family": "amorphous insulators on monolayer channels", "design": {"channel": "WS2", "host": "Sr", "guest": "La", "share": 0.3, "nitrogen": 0.3}, "what": "one periodic stack of amorphous Sr₀.₇La₀.₃O₀.₇N₀.₃ and monolayer WS₂, with two interfaces", "formula": "La16Sr38W12H8N18O39S24", "method": "A stack is periodic, with one perfect trigonal prismatic sheet of 12 formula units between the two faces of a film of the insulator. The film was melted and quenched alone by the learned potential PET-MAD, with every mass set to 25 u, and four hydrogens on each face, which extra anions balance (two H₂O in an oxide). Restraints kept it within 21 Å, the anions apart, and each hydrogen on an anion near its face. That potential, with D3's dispersion, laid the sheet on the film and set the stack's height. Then r²SCAN+rVV10 relaxed its atoms for up to about eight steps at Γ, and r²SCAN at one other k-point lined up the sheet and the film's middle by the potentials at their atoms. The insulator's edges are medians over 6 cells of the glass alone, which PET-MAD quenched and r²SCAN relaxed. They are from PBE0 with 1/ε∞ of exact exchange, in one snapshot of PET-MAD's zero-point and 300 K vibrations. The sheet is cut from the 2H crystal, as r²SCAN+rVV10 relaxes that. Its edges are the free sheet's in HSE06, each moved as spin–orbit coupling moves r²SCAN's. The code is our DFT code, but for the crystal, the spin–orbit shifts and the glass's ε∞, which are VASP's.", "check_against_measurements": {"summary": "This method failed its check, against 20 barriers for holes by photoemission on MoS₂ and WS₂ of one or more layers. A change of insulator was 1.31 eV off (root mean square), where 0.5 was allowed and predicting no change gives 1.28. The values were 1.0 eV off, and the worst, one each of TiO₂ and ZnO, 2.5 eV. Three changes of channel on silica were 0.95 eV off, against 0.57. Six conduction edges by internal photoemission were from 0.4 eV too low to 1.4 eV too high. These figures are from before hydrogen was tethered to the anions in the melt. The channel's gap, which the barrier for electrons subtracts, is unchecked, as are the density, the permittivity and the bonds.", "properties": {}}, "caveats": ["The barriers rest on the dipoles of the film's faces, which the potential and the assumed amount of hydrogen set, and the standard errors leave that out. The potential feels no long-range field, and nothing keeps a film unpolarised. So a stack's barriers are for the film's middle, between faces whose own can differ by 2 eV. An insulator that is grown on a sheet may meet it quite differently, and its screening of the sheet's gap isn't included.", "A stack has a gap if r²SCAN gives it over 0.3 eV at its one k-point. The others are averaged in, and the mean is unsound if they are the majority.", "By our own rule, a cell is partly crystallised if its cations' strongest Bragg peak is over half a perfect crystal's. Glassy ones have 0.15 to 0.4 of it, and some lie between.", "The hybrid's gaps of these glasses can miss those of real films by about 2 eV either way. Silica's is 9.9 eV against a measured 8.9 (Afanas'ev and Stesmans, 2000).", "The quick quench leaves defects in some films, such as molecules of water, or silicon with under four anions."], "caution": "Some of these results are doubtful; see the notes after them.", "this_stack": {"electron_barrier_ev": null, "hole_barrier_ev": null, "r2scan_gap_at_one_k_point_ev": 0.064}, "mean_of_all_stacks": {"electron_barrier_ev": null, "hole_barrier_ev": null, "percent_with_a_gap": 0.0}, "partly_crystallised": false, "strongest_bragg_peak_of_the_cations": 0.318, "closest_pair_across_without_hydrogen": {"atoms": "S–O", "angstrom": 2.8}, "hydrogens_on_no_anion": 0, "oxygens_with_two_or_more_hydrogens": 0, "quench_ps": 14.7, "structure_from_learned_potential": {"lattice_angstrom": [[10.97, 0.0, 0.0], [-5.485, 9.5, 0.0], [0.0, 0.0, 27.637]], "sites_fractional": [["W", 0.1579, 0.6508, 0.0488], ["S", 0.8247, 0.3167, 0.9911], ["S", 0.824, 0.32, 0.1041], ["W", 0.3253, 0.9855, 0.0499], ["S", 0.9932, 0.6531, 0.9913], ["S", 0.9894, 0.6491, 0.1051], ["W", 0.1586, 0.1519, 0.0492], ["S", 0.8258, 0.8188, 0.9928], ["S", 0.8241, 0.8171, 0.1048], ["W", 0.324, 0.4848, 0.0487], ["S", 0.9926, 0.1519, 0.9927], ["S", 0.9915, 0.152, 0.1053], ["W", 0.4915, 0.8179, 0.0501], ["S", 0.157, 0.4845, 0.9919], ["S", 0.1574, 0.4841, 0.1051], ["W", 0.4901, 0.318, 0.0476], ["S", 0.1589, 0.9846, 0.9933], ["S", 0.1578, 0.9849, 0.1061], ["W", 0.6574, 0.6512, 0.0482], ["S", 0.3226, 0.318, 0.9915], ["S", 0.3254, 0.3191, 0.1053], ["W", 0.8249, 0.9854, 0.0491], ["S", 0.4905, 0.6525, 0.9923], ["S", 0.4916, 0.6503, 0.106], ["W", 0.6572, 0.1518, 0.0486], ["S", 0.3265, 0.819, 0.9934], ["S", 0.3232, 0.8171, 0.1066], ["W", 0.824, 0.4848, 0.0472], ["S", 0.4899, 0.1499, 0.9917], ["S", 0.493, 0.1551, 0.1057], ["W", 0.9927, 0.8182, 0.049], ["S", 0.6572, 0.4852, 0.9906], ["S", 0.6562, 0.4843, 0.103], ["W", 0.9912, 0.3185, 0.0486], ["S", 0.6556, 0.983, 0.9933], ["S", 0.6598, 0.9875, 0.1059], ["La", 0.4094, 0.8788, 0.7711], ["La", 0.7351, 0.9913, 0.4204], ["Sr", 0.8027, 0.5085, 0.5708], ["Sr", 0.497, 0.6973, 0.5868], ["O", 0.6209, 0.5885, 0.3121], ["Sr", 0.9465, 0.7915, 0.2061], ["O", 0.2701, 0.63, 0.8802], ["N", 0.5316, 0.3273, 0.8008], ["Sr", 0.5575, 0.0424, 0.3225], ["Sr", 0.6373, 0.5374, 0.6738], ["O", 0.6026, 0.9902, 0.5935], ["N", 0.8068, 0.0033, 0.8947], ["Sr", 0.5086, 0.1848, 0.6199], ["O", 0.9398, 0.9659, 0.8016], ["Sr", 0.1549, 0.7605, 0.3207], ["Sr", 0.5225, 0.5256, 0.2282], ["O", 0.0802, 0.3421, 0.6662], ["O", 0.8037, 0.653, 0.7446], ["Sr", 0.1208, 0.2561, 0.2662], ["Sr", 0.8189, 0.5518, 0.2966], ["N", 0.7421, 0.3666, 0.6547], ["O", 0.4658, 0.0191, 0.6942], ["O", 0.8346, 0.4953, 0.3903], ["O", 0.0787, 0.0509, 0.2174], ["O", 0.955, 0.8072, 0.3139], ["O", 0.1871, 0.684, 0.735], ["O", 0.1601, 0.0099, 0.8847], ["O", 0.701, 0.5328, 0.4805], ["O", 0.9958, 0.0644, 0.5699], ["N", 0.4638, 0.4914, 0.4111], ["N", 0.7696, 0.505, 0.2126], ["N", 0.0753, 0.0064, 0.6961], ["La", 0.4978, 0.7705, 0.8819], ["Sr", 0.6423, 0.2325, 0.7333], ["Sr", 0.136, 0.4331, 0.5753], ["Sr", 0.7386, 0.1349, 0.8361], ["Sr", 0.4124, 0.4693, 0.8265], ["Sr", 0.909, 0.8348, 0.8819], ["Sr", 0.4932, 0.8315, 0.2043], ["O", 0.9966, 0.6678, 0.634], ["Sr", 0.3121, 0.561, 0.7007], ["N", 0.5605, 0.2195, 0.5168], ["N", 0.3294, 0.5977, 0.2444], ["Sr", 0.1929, 0.8001, 0.8918], ["La", 0.4673, 0.9782, 0.5288], ["N", 0.6579, 0.6588, 0.8551], ["Sr", 0.3931, 0.6725, 0.4551], ["Sr", 0.9809, 0.1594, 0.7379], ["O", 0.443, 0.6858, 0.793], ["Sr", 0.1458, 0.7239, 0.5606], ["O", 0.9698, 0.7759, 0.5351], ["O", 0.272, 0.6513, 0.6205], ["La", 0.1289, 0.5709, 0.2157], ["Sr", 0.1428, 0.0105, 0.517], ["Sr", 0.6445, 0.962, 0.6726], ["O", 0.5308, 0.0537, 0.2336], ["Sr", 0.8172, 0.109, 0.5458], ["La", 0.0424, 0.8531, 0.7629], ["La", 0.9641, 0.4841, 0.6854], ["O", 0.7076, 0.0361, 0.7559], ["O", 0.6986, 0.2925, 0.3011], ["Sr", 0.241, 0.8494, 0.6622], ["O", 0.2389, 0.1606, 0.4443], ["O", 0.4124, 0.3196, 0.6664], ["Sr", 0.9323, 0.8464, 0.6228], ["Sr", 0.3782, 0.0462, 0.423], ["O", 0.8804, 0.1985, 0.4619], ["Sr", 0.1076, 0.5143, 0.8127], ["N", 0.8527, 0.851, 0.4276], ["O", 0.0122, 0.4983, 0.2884], ["Sr", 0.3991, 0.1261, 0.8585], ["Sr", 0.318, 0.1984, 0.7419], ["La", 0.4474, 0.3768, 0.4851], ["N", 0.1412, 0.5279, 0.3962], ["La", 0.0465, 0.6354, 0.4486], ["La", 0.7675, 0.7618, 0.509], ["O", 0.6999, 0.6617, 0.592], ["N", 0.9803, 0.4803, 0.5154], ["N", 0.4832, 0.956, 0.8525], ["O", 0.3214, 0.0161, 0.3369], ["O", 0.6266, 0.1451, 0.4041], ["O", 0.9696, 0.2988, 0.208], ["O", 0.8744, 0.3863, 0.7684], ["O", 0.3573, 0.2954, 0.2705], ["Sr", 0.0647, 0.0113, 0.3774], ["La", 0.7522, 0.3273, 0.4634], ["O", 0.5603, 0.7191, 0.6846], ["Sr", 0.1764, 0.1931, 0.6329], ["O", 0.1882, 0.3166, 0.7876], ["N", 0.269, 0.8326, 0.4737], ["Sr", 0.6917, 0.7928, 0.7708], ["La", 0.7675, 0.5125, 0.81], ["La", 0.9267, 0.3498, 0.353], ["O", 0.5783, 0.8406, 0.3513], ["O", 0.9933, 0.6853, 0.84], ["La", 0.7315, 0.2677, 0.2221], ["N", 0.338, 0.4864, 0.5221], ["O", 0.2806, 0.9812, 0.5842], ["Sr", 0.0718, 0.1591, 0.8596], ["N", 0.7128, 0.8189, 0.224], ["N", 0.6198, 0.8758, 0.4956], ["O", 0.1611, 0.7936, 0.2343], ["O", 0.2774, 0.9848, 0.7848], ["La", 0.7084, 0.6214, 0.3975], ["Sr", 0.1321, 0.3341, 0.4487], ["Sr", 0.4817, 0.317, 0.3394], ["Sr", 0.3941, 0.5948, 0.3356], ["O", 0.963, 0.3173, 0.871], ["La", 0.7787, 0.8711, 0.3045], ["Sr", 0.306, 0.058, 0.2417], ["N", 0.9325, 0.1246, 0.3377], ["H", 0.7587, 0.8857, 0.1952], ["H", 0.97, 0.2533, 0.178], ["H", 0.0719, 0.0826, 0.1854], ["H", 0.7675, 0.5078, 0.1757], ["H", 0.9827, 0.3594, 0.9027], ["H", 0.8324, 0.0888, 0.9162], ["H", 0.7645, 0.9283, 0.9211], ["H", 0.6525, 0.6075, 0.8871]]}, "structure_after_r2scan": {"lattice_angstrom": [[10.97, 0.0, 0.0], [-5.485, 9.5, 0.0], [0.0, 0.0, 27.637]], "sites_fractional": [["W", 0.1468, 0.6339, 0.0485], ["S", 0.8116, 0.3001, 0.9899], ["S", 0.8106, 0.3022, 0.1061], ["W", 0.3087, 0.9731, 0.0493], ["S", 0.9795, 0.6344, 0.9917], ["S", 0.9771, 0.6311, 0.1045], ["W", 0.1565, 0.1311, 0.049], ["S", 0.8133, 0.8001, 0.9925], ["S", 0.8108, 0.7978, 0.104], ["W", 0.3183, 0.4685, 0.0481], ["S", 0.9865, 0.137, 0.9941], ["S", 0.9842, 0.1352, 0.104], ["W", 0.4798, 0.7917, 0.0494], ["S", 0.146, 0.4661, 0.9924], ["S", 0.1477, 0.466, 0.1042], ["W", 0.4776, 0.3014, 0.0472], ["S", 0.1448, 0.9645, 0.9906], ["S", 0.1448, 0.9646, 0.1083], ["W", 0.6405, 0.6289, 0.0476], ["S", 0.3126, 0.3014, 0.9899], ["S", 0.3163, 0.3031, 0.1061], ["W", 0.8132, 0.9675, 0.0488], ["S", 0.4788, 0.6311, 0.99], ["S", 0.4802, 0.6288, 0.1073], ["W", 0.6462, 0.1419, 0.0483], ["S", 0.3161, 0.8045, 0.9938], ["S", 0.3144, 0.8026, 0.105], ["W", 0.8074, 0.4618, 0.0475], ["S", 0.4777, 0.1337, 0.9908], ["S", 0.4796, 0.1379, 0.1056], ["W", 0.9832, 0.8034, 0.0487], ["S", 0.6446, 0.4666, 0.9896], ["S", 0.6422, 0.4655, 0.104], ["W", 0.9741, 0.302, 0.0486], ["S", 0.6423, 0.967, 0.9942], ["S", 0.646, 0.9703, 0.1044], ["La", 0.415, 0.8922, 0.7719], ["La", 0.7377, 0.9946, 0.4192], ["Sr", 0.807, 0.5148, 0.5715], ["Sr", 0.513, 0.7206, 0.5892], ["O", 0.6125, 0.5728, 0.3119], ["Sr", 0.9394, 0.7805, 0.2053], ["O", 0.2795, 0.6393, 0.8801], ["N", 0.536, 0.3376, 0.8025], ["Sr", 0.5513, 0.0348, 0.3235], ["Sr", 0.6434, 0.5512, 0.6739], ["O", 0.6085, 0.9986, 0.5918], ["N", 0.8132, 0.0183, 0.8965], ["Sr", 0.5081, 0.1953, 0.6206], ["O", 0.9493, 0.9785, 0.8031], ["Sr", 0.1473, 0.7466, 0.3197], ["Sr", 0.5195, 0.5144, 0.2284], ["O", 0.0903, 0.3598, 0.6695], ["O", 0.803, 0.6605, 0.7452], ["Sr", 0.1196, 0.2533, 0.2643], ["Sr", 0.8151, 0.5438, 0.2963], ["N", 0.7466, 0.3737, 0.6549], ["O", 0.4704, 0.0315, 0.6954], ["O", 0.8437, 0.4978, 0.3894], ["O", 0.0744, 0.0412, 0.2179], ["O", 0.9479, 0.7985, 0.3146], ["O", 0.1892, 0.6968, 0.7346], ["O", 0.1695, 0.0266, 0.8915], ["O", 0.7142, 0.5412, 0.4791], ["O", 0.0089, 0.0914, 0.5713], ["N", 0.4704, 0.4917, 0.4119], ["N", 0.7681, 0.4968, 0.2122], ["N", 0.0799, 0.0217, 0.6974], ["La", 0.5085, 0.7885, 0.8853], ["Sr", 0.6462, 0.2452, 0.7343], ["Sr", 0.1422, 0.4402, 0.5765], ["Sr", 0.747, 0.1528, 0.8367], ["Sr", 0.4164, 0.4863, 0.8274], ["Sr", 0.9138, 0.8488, 0.8804], ["Sr", 0.4907, 0.8249, 0.2038], ["O", 0.0018, 0.6806, 0.6352], ["Sr", 0.3233, 0.5773, 0.7017], ["N", 0.5585, 0.2337, 0.5189], ["N", 0.3279, 0.5934, 0.2436], ["Sr", 0.2028, 0.8131, 0.8889], ["La", 0.4755, 0.9896, 0.5265], ["N", 0.662, 0.6784, 0.855], ["Sr", 0.4027, 0.6784, 0.4554], ["Sr", 0.9851, 0.1713, 0.7408], ["O", 0.4399, 0.691, 0.7876], ["Sr", 0.1488, 0.7338, 0.5601], ["O", 0.9831, 0.8007, 0.5378], ["O", 0.2806, 0.6619, 0.619], ["La", 0.1257, 0.5622, 0.2132], ["Sr", 0.156, 0.0343, 0.5211], ["Sr", 0.6569, 0.9863, 0.6724], ["O", 0.5298, 0.0463, 0.2345], ["Sr", 0.824, 0.1209, 0.5427], ["La", 0.046, 0.8597, 0.7609], ["La", 0.9696, 0.497, 0.6866], ["O", 0.7111, 0.0484, 0.7574], ["O", 0.6905, 0.285, 0.3031], ["Sr", 0.2515, 0.8554, 0.6607], ["O", 0.2423, 0.1617, 0.4433], ["O", 0.4188, 0.3313, 0.6688], ["Sr", 0.9374, 0.8584, 0.6228], ["Sr", 0.3688, 0.0375, 0.4224], ["O", 0.8857, 0.2117, 0.4555], ["Sr", 0.1164, 0.525, 0.8118], ["N", 0.8554, 0.8551, 0.4255], ["O", 0.0033, 0.4799, 0.2847], ["Sr", 0.4068, 0.1387, 0.8609], ["Sr", 0.3209, 0.2076, 0.7448], ["La", 0.4567, 0.383, 0.4857], ["N", 0.1513, 0.534, 0.3944], ["La", 0.0575, 0.6347, 0.4483], ["La", 0.7782, 0.769, 0.5082], ["O", 0.7054, 0.6685, 0.5917], ["N", 0.9866, 0.4867, 0.5167], ["N", 0.4916, 0.9687, 0.8541], ["O", 0.3123, 0.0021, 0.3366], ["O", 0.615, 0.1434, 0.4058], ["O", 0.9686, 0.2879, 0.2043], ["O", 0.8781, 0.3962, 0.7705], ["O", 0.3533, 0.2854, 0.2705], ["Sr", 0.0666, 0.01, 0.3756], ["La", 0.7513, 0.3321, 0.4609], ["O", 0.5717, 0.7399, 0.6818], ["Sr", 0.1806, 0.2099, 0.6367], ["O", 0.1929, 0.3264, 0.7897], ["N", 0.2801, 0.8271, 0.476], ["Sr", 0.6957, 0.8065, 0.7712], ["La", 0.7726, 0.5236, 0.8111], ["La", 0.9311, 0.3454, 0.3533], ["O", 0.5818, 0.8376, 0.3516], ["O", 0.9988, 0.7008, 0.8403], ["La", 0.7348, 0.2609, 0.226], ["N", 0.3328, 0.4771, 0.5192], ["O", 0.2917, 0.9889, 0.5841], ["Sr", 0.0799, 0.1721, 0.8614], ["N", 0.7091, 0.8106, 0.2208], ["N", 0.6315, 0.8872, 0.4948], ["O", 0.1523, 0.782, 0.2337], ["O", 0.2785, 0.9939, 0.7894], ["La", 0.7173, 0.6276, 0.3958], ["Sr", 0.1411, 0.3345, 0.4474], ["Sr", 0.4799, 0.3125, 0.3401], ["Sr", 0.395, 0.5932, 0.3352], ["O", 0.9735, 0.3307, 0.872], ["La", 0.7812, 0.874, 0.3025], ["Sr", 0.3006, 0.0479, 0.2434], ["N", 0.9331, 0.1211, 0.3343], ["H", 0.7559, 0.8788, 0.1921], ["H", 0.9685, 0.2415, 0.1745], ["H", 0.0565, 0.0702, 0.1869], ["H", 0.7639, 0.4907, 0.1752], ["H", 0.0038, 0.3825, 0.9019], ["H", 0.8378, 0.1062, 0.9166], ["H", 0.7766, 0.9462, 0.9239], ["H", 0.6531, 0.6221, 0.8863]]}, "definitions": "The barrier for holes is the channel's valence edge less the insulator's, and that for electrons is the insulator's conduction edge less the channel's. By our own rule, the glass's valence edge passes over one filled level for every 20 anions, which in oxides usually puts it 0.2 to 0.7 eV under the highest, and with nitrogen can put it further. Its conduction edge passes over up to as many empty levels that are spread over fewer than ten atoms.", "notes_on_the_results": {"caveats": ["Half or more of this design's stacks partly crystallised, so its mean barriers aren't those of a wholly amorphous insulator."], "why_null": "Most of this design's stacks have no gap, so charge can cross their interfaces and pin the line-up. The mean barriers are left null, as are those of each stack with no gap."}, "run_times": ["r²SCAN and HSE06 on the channel in our DFT code, 2 runs (3 to 12 atoms): 22 to 28 s each on 16 vCPUs (AMD EPYC, Intel Xeon).", "melt, quench and vibrations of the glass with PET-MAD, 6 runs (100 atoms): 1,282 to 2,159 s each on 4 vCPUs (AMD EPYC).", "r²SCAN relaxation of the glass in our DFT code, 6 runs (100 atoms): 199 to 1,052 s each on 16 vCPUs (AMD EPYC, Intel Xeon).", "levels of the glass in our DFT code, once with HSE06 and twice with dielectric-dependent PBE0, 6 runs (100 atoms): 358 to 987 s each on 16 vCPUs (AMD EPYC, Intel Xeon).", "melt and quench of the film with PET-MAD, 16 runs (119 atoms): 1,651 to 2,405 s each on 4 vCPUs (AMD EPYC).", "relaxation of the sheet on the film with PET-MAD and D3, 16 runs (155 atoms): 292 to 1,172 s each on 4 vCPUs (AMD EPYC).", "r²SCAN+rVV10 relaxation of the stack in our DFT code, 16 runs (155 atoms): 101 to 219 s each on 16 vCPUs (AMD EPYC, Intel Xeon)."]}